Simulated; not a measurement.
{"formula": "Ba2Si3O8", "space_group": "P2_1", "property": "point defect", "of": {"defect": "interstitial H"}, "method": {"name": "DD-RSH-CAM supercell at one k-point, with the atoms relaxed from where r²SCAN left them after a search in PBEsol, and corrected for its size, with r²SCAN's changes of energy in a larger supercell of 208 atoms", "program": "VASP 6.6.1, with our DFT code for the band gap and the permittivities, and pydefect 0.10.1 for the correction", "known_error": "Hydrogen's levels were 0.13 eV from measured ones on average in eight semiconductors, though in wide gaps it came out deep where a shallow state is also seen; those tests had no larger supercell and no relaxation in the hybrid."}, "notes": ["Charges from +1 to −1 were calculated, in a supercell of 104 atoms whose images lie 9.4 Å apart. There, at one mean-value k-point, away from Γ, VASP relaxed 41 defect structures with PBEsol, and then, with r²SCAN, the best at each charge that the defect held. A relaxation stops, often at its first step in the second functional, once it is predicted to gain under 4 meV more in the first or 8 meV in the second, and that gain is counted. One that runs out of steps may have up to 50 meV left. The size correction (after Kumagai and Oba) uses a static permittivity of 6.8 to 10.0 by axis.", "Only its likeliest places were calculated, so a lower one may have been missed. Only the nearest neighbours are listed, so longer bonds may be left out.", "In our tests on nine oxides of Zn, Cd or main-group metals, DD-RSH-CAM's gap was always wider than the measured one, by 0.7 eV on average. So this gap may be too wide, and levels may lie nearer one edge or both than is given.", "The remaining notes are on the crystal's structure and ground state.", "The gap in r²SCAN is typically 20 to 30% too narrow, by our tests."], "values": {"host_band_gap_eV": 8.77, "stable_charges": [1, -1], "transition_levels": [{"charges": "+1/-1", "above_valence_band_eV": 6.14, "below_conduction_band_eV": 2.63}]}, "structure": {"cell": {"a": 12.47, "b": 4.693, "c": 13.992, "beta": 93.49}, "sites": [["Ba", "2a", 0.0819, 0, 0.1107], ["Ba", "2a", 0.083, 0.9547, 0.6112], ["Ba", "2a", 0.356, 0.4678, 0.5308], ["Ba", "2a", 0.3568, 0.4554, 0.0329], ["Si", "2a", 0.1498, 0.0221, 0.3886], ["Si", "2a", 0.1506, 0.9311, 0.8884], ["Si", "2a", 0.2236, 0.4323, 0.7752], ["Si", "2a", 0.224, 0.5289, 0.2758], ["Si", "2a", 0.4715, 0.5256, 0.812], ["Si", "2a", 0.475, 0.5268, 0.3123], ["O", "2a", 0.0293, 0.9531, 0.4153], ["O", "2a", 0.0309, 0.0097, 0.9152], ["O", "2a", 0.1409, 0.6031, 0.8424], ["O", "2a", 0.1469, 0.356, 0.3475], ["O", "2a", 0.184, 0.8576, 0.2898], ["O", "2a", 0.1898, 0.1003, 0.7923], ["O", "2a", 0.213, 0.4494, 0.1659], ["O", "2a", 0.2135, 0.499, 0.6644], ["O", "2a", 0.2352, 0.9539, 0.9787], ["O", "2a", 0.2347, 0.9815, 0.4778], ["O", "2a", 0.3428, 0.49, 0.8272], ["O", "2a", 0.3457, 0.4971, 0.3253], ["O", "2a", 0.4649, 0.9468, 0.5886], ["O", "2a", 0.4657, 0.9443, 0.0901], ["O", "2a", 0.4962, 0.8587, 0.7855], ["O", "2a", 0.4986, 0.3592, 0.7136]], "relaxed_in": "r²SCAN", "starting_structure": "a calculated one from the Materials Project"}, "ground_state": {"method": "r²SCAN", "program": "our DFT code", "energy_above_hull_meV_per_atom": 0, "magnetic_order": "none"}, "notes_on_the_results": {"notes": ["VASP then relaxed the perfect cell and three of the defect's structures in DD-RSH-CAM, on the same lattice. The perfect cell's atoms moved by up to 0.10 Å, which gained 0.91 eV, and the defect's structures were given the same moves beforehand. The valence-band top is the perfect cell's highest level, moved by r²SCAN's step from its k-point to the true top. The gap of 8.77 eV is DD-RSH-CAM's by our DFT code on r²SCAN's structure, plus the 0.03 eV by which relaxing widened it at the cell's k-point. DD-RSH-CAM's share of exact exchange falls from 100% at short range to 37% at long range, which is the inverse of the crystal's electronic permittivity, and is half way between at 0.4 Å.", "With r²SCAN, VASP also relaxed the states that are stable or nearly so in a larger supercell, of 208 atoms whose images lie 15.6 Å apart, and corrected them likewise. That changed their energies by −0.06 eV at +1, 0.00 eV at 0 and +0.05 eV at −1. DD-RSH-CAM wasn't run in that cell, and its energies at those charges are given the same changes.", "As the Fermi level rises through the gap, the defect's charge goes from +1 to −1. (+1/−1) lies 6.14 eV above the valence-band top and 2.63 eV below the conduction-band bottom. It takes more than one electron at once (negative U), and there the charge 0 lies 1.14 eV higher.", "Counting from the valence-band top, the study from r²SCAN's energies, in HSE06's gap of 6.3 eV, has (+1/−1) at 4.19 eV. That puts (+1/−1) 2.09 eV below HSE06's conduction-band bottom.", "At a charge of +1, it has 1 O at 0.95 Å. At a charge of −1, it has 1 Si at 1.69 Å.", "The defect's own relaxation in DD-RSH-CAM gained 0.09 eV at +1, 0.03 eV at 0 and 0.04 eV at −1.", "From H₂ gas at 1000 K and 1 bar, whatever else that would form, H⁺ costs −4.19 eV with the Fermi level at the valence-band top."]}, "run_times": {"this_property": ["Our DFT code, r²SCAN DFPT permittivity and Born charges with their ground state (52 atoms, 12 k-points, further k-points of its own for the field's response): 54 s on 16 vCPUs (AMD EPYC).", "Our DFT code, RPA@r²SCAN dielectric matrix at one q-point with its ground state (52 atoms, 2 k-points, 3,409 empty bands, 100 eV screening cutoff): 6.4 min on 16 vCPUs (AMD EPYC).", "Our DFT code, DD-RSH-CAM single point (52 atoms, 6 k-points): 3.0 min on 32 vCPUs (AMD EPYC).", "Our DFT code, DD-RSH-CAM's screened stand-in single point with band energies (52 atoms, 6 k-points, bands at 6 k-points): 6.5 min on 32 vCPUs (AMD EPYC).", "Our DFT code, r²SCAN single point (52 atoms, 12 k-points): 16 s on 16 vCPUs (AMD EPYC).", "Our DFT code, HSE06 single point with band energies (52 atoms, 6 k-points, bands at 6 k-points): 6.8 min on 32 vCPUs (AMD EPYC).", "Our DFT code, r²SCAN single point with band energies (52 atoms, 30 k-points, bands at 4 k-points): 24 s on 16 vCPUs (AMD EPYC).", "Our DFT code, r²SCAN DFPT Γ-point phonons, permittivity and Born charges with their ground state (52 atoms, 12 k-points, further k-points of its own for the field's response): 7.2 min on 16 vCPUs (AMD EPYC).", "pydefect, finite-size charge corrections, 45 runs: 2 to 4 s each on 4 vCPUs, summing to 2.1 min.", "Its runs, timed or not, include those on the perfect crystal, and the semilocal search for the defect's structures."]}}